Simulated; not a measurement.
{"material": "amorphous Ag₁₅Se₈₅", "family": "selector and phase-change alloys", "design": {"base": "Se", "second": "Ag", "second_percent": 15, "third": null, "third_percent": 0, "fourth": null, "fourth_percent": 0}, "nominal_atomic_percent": {"Ag": 15.0, "Se": 85.0}, "method": "One cell of this glass, which learned potentials quenched from the melt and DFT then relaxed. One cell's values scatter about the glass's. The melts were cooled under a load, which was chosen to bring six trial glasses near their measured densities. So fast a quench leaves more disorder than a real glass has, and the composition may really crystallise or unmix. VASP then calculated the cells in r²SCAN+rVV10 at one k-point, without spin. A cell counts as relaxed if no force is over 0.15 eV/Å. A learned potential proposes how the ions follow a strain or a field, and directions in which it slides are pinned. That can leave one cell's modulus a fifth too high. The moduli are Voigt's averages, an upper bound. Neighbours are counted within 0.4 Å of the sum of their covalent radii but not across four-membered rings, and their means are over the atoms. The mean bond length averages each kind of bond's median. The formation energy is from the elements' crystals and molecules, whose runs had their own cutoff and k-meshes, with no correction. The electrons' responses are plain r²SCAN's. The spectrum is of independent electrons on a finer mesh, with the empty bands raised by HSE06's shift. Tauc's line is fitted where α is 100,000 to 400,000 per cm. The index is at 1550 nm, from that spectrum alone. The index leaves out the defects' absorption, below the Tauc gap or under 0.25 eV in r²SCAN. A nearly gapless cell's index can be a fifth from the others'.", "check_against_measurements": {"summary": "Against measurements on chalcogenide films and glasses, this method's mean error, and its root-mean-square error in a change, were: density 3% low and 4% (32 cases, and 1 with no value); Young's modulus 14% low and 20% (32 cases); index 7% high and 11% (18 cases); dielectric constant κ 4% high and 24% (8 cases, and 2 with no value); Tauc gap 22% low and 29% (27 cases). Over amorphous materials of all sorts, they were 1% high and 2% for 50 bond lengths, and 1% high and 13% for 53 coordination numbers. Between like materials the Tauc gap did no better than predicting no change. There were too few cases to judge dielectric constant κ. No formation energy or thermal conductivity was compared.", "properties": {"density": {"bar": "met", "least_change_taken_as_resolved": "10%"}, "Young's modulus": {"bar": "missed, with an error in a change of 20%, against a bar of 13% and 44% for predicting no change", "least_change_taken_as_resolved": "22%"}, "refractive index": {"bar": "missed, with an error in a change of 11%, against a bar of 3.5% and 22% for predicting no change", "least_change_taken_as_resolved": "13%"}, "mean bond length": {"bar": "missed, with an error in a change of 2.7% among films, against a bar of 2% and 22% for predicting no change", "least_change_taken_as_resolved": "4%"}, "mean coordination number": {"bar": "missed, with an error in a change of 13% (15% among films), against a bar of 10% and 69% for predicting no change", "least_change_taken_as_resolved": "17%"}}, "failed": {"Tauc gap, between like materials": "an error in a change of 29%, against a bar of 9% and 24% for predicting no change"}}, "atoms_in_the_cell": {"Ag": 16, "Se": 87}, "density_g_per_cm3": 5.164, "youngs_modulus_gpa": 20.136, "mean_coordination": 2.874, "mean_bond_length_angstrom": 2.546, "formation_energy_ev_per_atom": 0.079, "bulk_modulus_gpa": 19.472, "shear_modulus_gpa": 7.583, "failures": [], "structure_from_the_learned_potential": {"cubic_cell_side_angstrom": 13.896, "positions_angstrom": {"Ag": [[5.837, 9.57, 10.283], [3.033, 2.053, 13.005], [8.112, 0.062, 0.124], [1.491, 3.104, 2.871], [10.496, 9.842, 11.125], [3.944, 13.281, 0.519], [3.284, 12.754, 9.33], [10.456, 11.232, 0.123], [10.361, 7.343, 12.572], [12.025, 10.164, 5.993], [9.068, 2.575, 1.754], [11.386, 3.758, 0.385], [2.782, 0.758, 6.3], [1.208, 12.858, 4.549], [13.195, 4.94, 2.594], [11.472, 5.094, 4.975]], "Se": [[7.53, 11.848, 6.952], [4.729, 3.565, 4.314], [10.39, 10.059, 2.357], [3.305, 5.197, 3.445], [5.789, 7.117, 3.961], [8.919, 7.951, 6.054], [9.379, 1.554, 10.273], [4.299, 3.649, 11.42], [0.423, 6.892, 7.095], [0.84, 2.705, 0.4], [10.939, 13.814, 11.114], [7.155, 7.02, 0.846], [8.512, 2.32, 5.972], [4.437, 7.077, 5.953], [9.397, 12.219, 11.931], [10.697, 6.24, 8.742], [3.723, 6.473, 12.19], [5.457, 2.1, 0.572], [7.2, 10.12, 1.163], [7.938, 2.032, 12.074], [5.058, 6.892, 10.29], [0.986, 4.76, 13.153], [6.475, 1.235, 5.656], [11.076, 4.206, 7.63], [13.596, 1.919, 5.49], [3.893, 5.425, 1.077], [5.7, 13.762, 9.179], [13.002, 2.861, 10.517], [8.8, 3.85, 13.294], [12.543, 8.658, 12.25], [2.671, 11.875, 6.518], [0.01, 9.817, 9.246], [6.219, 7.107, 7.431], [1.442, 0.617, 8.539], [7.342, 5.032, 7.169], [1.742, 13.476, 2.092], [0.596, 13.857, 12.247], [9.289, 6.742, 2.391], [12.906, 1.225, 3.344], [13.647, 7.772, 10.403], [0.261, 4.203, 5.11], [2.895, 13.523, 11.974], [10.077, 5.294, 10.808], [5.166, 1.499, 7.655], [6.726, 3.947, 9.168], [5.986, 4.513, 0.72], [2.686, 3.19, 9.787], [5.981, 12.957, 12.721], [10.233, 0.674, 6.312], [2.438, 6.557, 8.376], [4.336, 10.784, 3.292], [3.233, 4.424, 7.855], [2.524, 9.992, 12.073], [7.135, 5.757, 10.698], [8.603, 11.562, 8.982], [13.605, 8.299, 3.12], [8.276, 9.293, 9.577], [13.301, 3.695, 8.336], [9.817, 13.28, 4.419], [1.681, 8.821, 4.2], [3.413, 1.599, 3.967], [9.217, 11.198, 5.418], [13.563, 11.725, 12.012], [13.315, 11.185, 0.458], [0.968, 9.097, 6.492], [7.344, 8.805, 4.411], [11.215, 6.434, 1.063], [11.053, 7.724, 5.153], [6.752, 10.792, 12.598], [3.921, 8.633, 13.284], [7.859, 7.875, 12.72], [8.865, 4.797, 3.557], [13.64, 12.888, 8.305], [5.297, 12.921, 2.839], [1.589, 11.235, 1.322], [0.518, 6.447, 0.808], [11.328, 2.993, 3.066], [7.514, 12.124, 2.154], [12.89, 12.797, 6.074], [3.396, 10.181, 9.873], [4.539, 10.79, 5.611], [6.83, 1.447, 2.371], [11.773, 1.13, 13.315], [12.438, 4.753, 11.8], [11.691, 10.262, 8.66], [10.595, 0.031, 1.025], [12.481, 10.474, 3.261]]}}, "structure_relaxed_by_dft": {"cubic_cell_side_angstrom": 14.035, "positions_angstrom": {"Ag": [[5.954, 9.596, 10.465], [3.212, 2.269, 13.439], [8.191, 13.823, 13.61], [1.43, 3.33, 2.98], [10.514, 9.578, 10.924], [3.917, 13.448, 0.33], [3.372, 12.86, 9.666], [10.521, 11.708, 0.4], [10.315, 7.366, 12.686], [12.141, 10.238, 6.038], [9.134, 2.77, 1.923], [11.521, 3.776, 0.376], [2.746, 0.883, 6.261], [1.243, 13.087, 4.475], [13.259, 5.048, 2.446], [11.572, 5.07, 4.947]], "Se": [[7.653, 12.154, 7.027], [4.719, 3.612, 4.425], [10.484, 10.223, 2.454], [3.454, 5.351, 3.515], [5.877, 7.265, 4.133], [9.098, 7.769, 6.252], [9.338, 1.365, 10.36], [4.255, 3.739, 11.54], [0.52, 6.9, 7.081], [0.898, 2.868, 0.478], [10.99, 13.942, 11.177], [6.96, 7.235, 0.932], [8.456, 2.265, 5.93], [4.561, 7.292, 6.168], [9.716, 12.171, 12.062], [10.801, 6.281, 8.887], [3.701, 6.329, 12.268], [5.713, 2.131, 0.585], [7.423, 10.324, 1.346], [7.952, 2.028, 12.211], [5.135, 6.891, 10.454], [0.989, 4.886, 13.274], [6.421, 1.157, 5.707], [11.236, 4.268, 7.733], [13.78, 1.947, 5.588], [3.988, 5.417, 1.135], [5.718, 13.889, 9.368], [13.037, 2.928, 10.645], [8.96, 3.783, 13.423], [12.488, 8.752, 12.346], [2.866, 12.127, 6.39], [0.081, 9.672, 9.326], [6.368, 7.156, 7.61], [1.528, 0.444, 8.479], [7.341, 5.012, 7.303], [1.678, 13.673, 2.01], [0.467, 0.19, 12.304], [9.373, 6.829, 2.469], [13.128, 1.252, 3.372], [13.726, 7.732, 10.641], [0.219, 4.254, 5.224], [2.793, 13.99, 12.106], [10.156, 5.302, 10.95], [5.242, 1.495, 7.807], [6.805, 3.925, 9.33], [6.169, 4.676, 0.789], [2.672, 3.139, 9.917], [6.004, 12.82, 12.716], [10.201, 0.721, 6.446], [2.366, 6.518, 8.546], [4.403, 10.852, 3.132], [3.257, 4.389, 8.016], [2.512, 9.983, 12.068], [7.194, 5.718, 10.868], [8.855, 11.732, 8.969], [13.655, 8.314, 3.112], [8.323, 9.499, 9.543], [13.448, 3.83, 8.5], [10.196, 13.465, 4.533], [1.665, 8.835, 4.084], [3.4, 1.693, 3.911], [9.088, 11.429, 5.319], [13.738, 12.023, 12.036], [13.377, 11.415, 0.263], [1.096, 9.057, 6.395], [7.596, 8.798, 4.608], [11.149, 6.439, 1.022], [11.25, 7.72, 5.439], [6.803, 10.64, 12.888], [3.823, 8.631, 13.357], [7.801, 7.833, 12.936], [9.061, 4.881, 3.719], [0.201, 12.594, 8.137], [5.185, 13.006, 2.585], [1.464, 11.434, 1.266], [0.59, 6.585, 0.778], [11.558, 3.057, 3.095], [7.519, 12.565, 1.985], [13.133, 12.871, 6.069], [3.521, 10.282, 9.954], [4.723, 11.099, 5.454], [6.927, 1.525, 2.469], [12.122, 1.193, 0.071], [12.494, 4.82, 11.926], [11.962, 10.299, 8.63], [10.251, 0.333, 1.083], [12.573, 10.496, 3.457]]}}, "run_times": ["melt and quench on the learned potential PET-MAD-S 1.6 (with VASP's single points, to correct its pressure), 6 runs (97 to 104 atoms): 6,619 to 7,020 s each on 4 vCPUs (AMD EPYC).", "r²SCAN+rVV10 relaxation in VASP, 6 runs (97 to 104 atoms): 776 to 2,583 s each on 16 vCPUs (AMD EPYC, Intel Xeon).", "a step, with no result, 4 runs: 111 to 139 s each on 16 vCPUs (AMD EPYC).", "r²SCAN+rVV10 elastic constants in VASP, 6 runs (97 to 104 atoms): 1,162 to 2,350 s each on 16 vCPUs (AMD EPYC, Intel Xeon).", "HSE06 levels in VASP, 4 runs (97 to 104 atoms): 188 to 428 s each on 16 vCPUs (AMD EPYC, Intel Xeon).", "r²SCAN optical spectrum in VASP, 4 runs (97 to 104 atoms): 511 to 960 s each on 16 vCPUs (AMD EPYC, Intel Xeon)."]}